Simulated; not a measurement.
{"formula": "RbLaSeS", "space_group": "R3m", "property": "orbital make-up of the electronic states", "method": {"name": "r²SCAN+rVV10, with Löwdin's projections of the states", "program": "our DFT code", "known_error": "In our tests on 61 crystals, our DFT code and VASP agreed within 0.05 eV on a centre and 1 point on a share nine times in ten, but another choice of orbitals often changes a share by 10 to 60% of itself, and typically moves a centre by 0.1 eV, or by 0.3 for an early metal's d and 0.7 for a metal's p."}, "notes": ["Our DFT code projects the states on free atoms' orbitals, made orthogonal by Löwdin's method, and our own script averages over energy, so counts and shares are approximate.", "A shell's centre is the mean energy of the middle 80% of its filled states, over all its element's atoms, and its marks are the means around their 10% and 90% points. Its count includes its share of the bonds, so a formally empty shell has one too.", "Energies are from the valence-band top, and states are counted down to −12 eV, or −17 for Rb 4p, La 5d, Se 4p and S 3p. A shell may have gaps between its marks, so its centre is a mean and needn't be a level. Weight in a distant band can pull a mark far out, and the centre too.", "The shares of the highest filled and the lowest empty state are means over any states that are degenerate with them. Those within 0.3 eV can differ, since a flatter band nearby can outweigh that state.", "The rest of the states lies in shells that aren't named, such as most elements' outer s, or in no orbital, as between the atoms. Most metals' empty p shells aren't projected on, so their neighbours' counts and shares take in part of that weight.", "The d shell of La is wide enough to take in part of the neighbours' states, so its weight in the filled states can be too high.", "The f shell of La is empty in the free atom, so its count is mixed in from other states, and its weight in the filled states depends much on the projection.", "r²SCAN puts the empty f levels of La too low, so their share of the lowest empty states can be too high.", "These states are calculated without spin–orbit coupling, which would split Rb 4p and Se 4p.", "The remaining notes are on the crystal's structure and ground state.", "The gap in r²SCAN+rVV10 is typically 20 to 30% too narrow, by our tests."], "structure": {"cell": {"a": 4.366, "c": 23.225}, "sites": [["Rb", "3a", 0, 0, 0], ["La", "3a", 0, 0, 0.495], ["Se", "3a", 0, 0, 0.2333], ["S", "3a", 0, 0, 0.7647]], "relaxed_in": "r²SCAN+rVV10", "starting_structure": "a calculated one from the Open Quantum Materials Database"}, "values": {"filled_shells": {"Rb 4p": {"electrons_per_atom": 6.0, "centre_eV": -9.96, "lower_mark_eV": -10.5, "upper_mark_eV": -9.8}, "La 5d": {"electrons_per_atom": 1.7, "centre_eV": null, "lower_mark_eV": null, "upper_mark_eV": -0.7}, "La 4f": {"electrons_per_atom": 0.2, "centre_eV": -0.61, "lower_mark_eV": -3.4, "upper_mark_eV": -0.2}, "Se 4p": {"electrons_per_atom": 4.9, "centre_eV": -0.83, "lower_mark_eV": -1.8, "upper_mark_eV": -0.3}, "S 3p": {"electrons_per_atom": 4.9, "centre_eV": -1.24, "lower_mark_eV": -2.0, "upper_mark_eV": -0.4}}, "shares_within_0.3_eV_of_the_valence_band_top_percent": {"Se 4p": 59, "S 3p": 30, "La 4f": 5, "La 5d": 3, "the rest": 3}, "shares_within_0.3_eV_of_the_conduction_band_bottom_percent": {"La 5d": 70, "La 4f": 4, "S 3p": 4, "Se 4p": 3, "the rest": 19}, "shares_of_the_highest_filled_state_percent": {"Se 4p": 61, "S 3p": 29, "La 4f": 8, "La 5d": 1, "the rest": 2}, "shares_of_the_lowest_empty_state_percent": {"La 5d": 73, "S 3p": 4, "Se 4p": 2, "the rest": 20}}, "ground_state": {"method": "r²SCAN+rVV10", "program": "our DFT code", "energy_above_hull_meV_per_atom": 4, "magnetic_order": "none"}, "notes_on_the_results": {"notes": ["Part of La 5d lies far down, among the s bands, which pull its lower mark down to −10.8 eV, and can pull its centre too, which comes out at −2.31 eV, so neither is given as a value.", "The highest energy at which Rb 4p holds most of the states is −9.53 eV, and the next band begins 7.15 eV above that."]}, "run_times": {"this_property": ["Our DFT code, r²SCAN+rVV10 single point with density of states (4 atoms, 7×7×7 k-mesh, 15×15×15 k-mesh for the density of states): 18 s on 16 vCPUs (Intel Xeon)."]}}